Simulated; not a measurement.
{"formula": "VW2Se2S4", "space_group": "P3m1", "property": "relaxed structure and formation energy", "method": {"name": "r²SCAN+rVV10", "program": "our DFT code", "known_error": "On layered crystals in our tests, it missed measured formation enthalpies by 0.08 eV per atom and volumes by 1.9% on average. Its competing phases and elements may have used any of our builds. Put on one zero, their energies agreed within 0.13 meV per atom in nine of ten, but about one magnetic run in fifty ended in another state."}, "notes": ["A learned potential took the relaxation's first steps, and DFT finished it. No distortion of lower symmetry was looked for, except any that an order of spins or orbitals brings, so the crystal may be unstable against one.", "The values with spin–orbit coupling rest on a further run, with no atom moved and the spins started along c. All the others leave it out. In our tests on six compounds, our DFT code and VASP differed by 0.01 eV per atom on average in the coupling's effect on the formation energy.", "The hull is built from a list of measured and predicted phases of these elements, in the same method. Most of those were relaxed by a learned potential and then loosely by DFT, which in a few left the potential's cell as it was.", "In our tests the cohesive energies of 22 transition metals missed by 0.4 eV per atom on average, and a compound carries its elements' errors in proportion.", "A label such as W1 counts that element's sites, in the structure's order.", "The formation energy is relative to bcc V, bcc W, trigonal Se and orthorhombic S₈.", "Our list of phases has no other structure of this formula, so none was compared.", "r²SCAN+rVV10 can choose the wrong magnetic order, or give one to a crystal that really has none."], "caution": "Some of these results are doubtful; see the notes after them.", "values": {"formation_energy_eV_per_atom": -0.871, "energy_above_hull_meV_per_atom": 25, "cohesive_energy_eV_per_atom": 5.25, "band_gap_eV": 0.1, "gap_is_direct": false, "least_direct_gap_eV": 0.9, "density_g_per_cm3": 6.72, "volume_Å3_per_atom": 19.36, "magnetic_order": "ferromagnetic", "kind_of_order_is_decided_in_this_method": false, "net_moment_μB_per_formula_unit": 1.0, "formation_energy_with_spin_orbit_eV_per_atom": -0.855, "band_gap_with_spin_orbit_eV": 0.09, "dimensions_of_bonding": 2, "is_polar": true, "nearest_neighbours_Å": {"W–S": 2.42, "V–Se": 2.46}, "neighbours": {"V": "6 Se at 2.46 Å and 6 V at 3.21 Å [VSe₆ trigonal prism]", "W1 and W2": "6 S at 2.42 Å and 6 W at 3.21 Å [WS₆ trigonal prism]", "Se1 and Se2": "3 V at 2.46 Å", "S1, S2, S3 and S4": "3 W at 2.42 Å"}, "lowest_mixture_of_other_formulas": [{"formula": "WS2", "space_group": "P6_3/mmc", "share_of_atoms": 0.667, "formation_energy_eV_per_atom": -0.916, "structure_is_from": "the Materials Project"}, {"formula": "V5Se8", "space_group": "C2/m", "share_of_atoms": 0.249, "formation_energy_eV_per_atom": -0.987, "structure_is_from": "the Materials Project"}, {"formula": "V2Se9", "space_group": "C2/c", "share_of_atoms": 0.084, "formation_energy_eV_per_atom": -0.471, "structure_is_from": "the Materials Project"}], "energy_above_that_mixture_meV_per_atom": 25}, "structure": {"cell": {"a": 3.212, "c": 19.498}, "sites": [["V", "1a", 0, 0, 0], ["W", "1a", 0, 0, 0.3546], ["W", "1b", "1/3", "2/3", 0.6732], ["Se", "1b", "1/3", "2/3", 0.0828], ["Se", "1b", "1/3", "2/3", 0.9172], ["S", "1a", 0, 0, 0.5938], ["S", "1a", 0, 0, 0.7527], ["S", "1b", "1/3", "2/3", 0.2752], ["S", "1b", "1/3", "2/3", 0.434]], "relaxed_in": "r²SCAN+rVV10", "before_relaxation": {"source": "a calculated one from the Alexandria database", "space_group": "P3m1", "cell": {"a": 3.228, "c": 21.379}, "sites": [["V", "1a", 0, 0, 0], ["W", "1a", 0, 0, 0.3503], ["W", "1b", "1/3", "2/3", 0.6745], ["Se", "1b", "1/3", "2/3", 0.0764], ["Se", "1b", "1/3", "2/3", 0.9237], ["S", "1a", 0, 0, 0.6015], ["S", "1a", 0, 0, 0.7474], ["S", "1b", "1/3", "2/3", 0.2774], ["S", "1b", "1/3", "2/3", 0.4232]]}}, "notes_on_the_results": {"notes": ["Through its 6 Se, V shares edges with 6 V. Through its 6 S, each W shares edges with 6 W.", "The strongest bonds, judged by their lengths, form layers, and the shortest contact between those is S–S at 3.63 Å.", "The magnetic order is undecided, since the lowest states are too close to rank with confidence.", "The V ions lie on a symmetry axis and, by a rough count from the net moment, may have their d level partly filled, and no run started from a Jahn–Teller distortion that alternates from ion to ion. So r²SCAN+rVV10 could have missed a gap that needs such a distortion, or an order of the orbitals or charges.", "The band gap runs from the top of the valence bands at A in the majority spin to the bottom of the conduction bands at a point near k = (0.42, 0, 0) in the other. The least direct gap within one spin lies at a point near k = (0.43, 0, 0). Here k is in the reciprocal axes of the conventional cell.", "Calculated moments can open a gap as narrow as this crystal's in one that is really a metal, as r²SCAN's do in TaSe₂, though a real gap may also be wider."]}, "run_times": {"relaxation_and_ground_state": ["The learned potential PET-OMat, first guess at the structure, which DFT may not use (9 atoms): 14 s on 4 vCPUs (AMD EPYC).", "Our DFT code, r²SCAN+rVV10 single point, 7 runs (9 atoms): from 16 s (242 k-points, light settings) to 36 s (288 k-points, spin-polarised) on 4 vCPUs (AMD EPYC), summing to 2.6 min.", "Our DFT code, r²SCAN+rVV10 single point, 10 runs (spin-polarised, light settings): from 8 s (9 atoms, 484 k-points) to 81 s (36 atoms, 72 k-points) on 16 vCPUs (AMD EPYC), summing to 5.6 min.", "Our DFT code, r²SCAN+rVV10 relaxation, 7 runs (spin-polarised): from 7 s (9 atoms, 144 k-points, 2 steps) to 48 s (18 atoms, 450 k-points, 2 steps) on 16 vCPUs (AMD EPYC), summing to 2.8 min.", "Our DFT code, r²SCAN+rVV10 single point with band energies, 3 runs (9 atoms, spin-polarised): from 10 s (200 k-points, bands at 17 k-points) to 37 s (900 k-points, bands at 173 k-points) on 16 vCPUs (AMD EPYC), summing to 71 s.", "Our DFT code, r²SCAN+rVV10+SOC single point with band energies (9 atoms, 200 k-points, bands at 17 k-points): 2.2 min on 16 vCPUs (AMD EPYC).", "Together these used 3.3 vCPU-hours."]}}